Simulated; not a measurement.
{"material": "amorphous AlN", "defect": "Ru in place of Al", "method": "These results are calculated by density functional theory, in the hybrid HSE06 unless a key names another functional. The film is modelled by 6 periodic cells, with no surface, which were chosen from 12 for a low energy and a wide gap. First the learned potential PET-MAD-S 1.6 quenched them from the melt at about 100 K/ps, with springs to keep hot anions from pairing. r²SCAN then aged each by keeping whichever of over 100 local disturbances lowered it, and r²SCAN+rVV10 relaxed it to zero stress. Plain r²SCAN then relaxed its atoms once more. Each site is a random Al atom of a cell. The film only relaxes about the defect, and isn't melted or annealed with it, so an impurity that was there during growth may be bonded otherwise. Our plane-wave PAW DFT code relaxed each charge at fixed volume and spin, first in r²SCAN (500 eV) from distorted starts and from the neighbouring charges' structures, and then in HSE06 (450 eV) from the best of those, at the k-point (¼, ¼, ¼), with Γ too for the band edges. Spin–orbit coupling and zero-point motion are left out. Charged cells have Kumagai and Oba's correction, and vertical levels that of Gake et al., both in our own code, with the film's dielectric constants from perturbation theory in r²SCAN, at Γ in one to three of its cells.", "known_error": "In our tests, mostly on vacancies, H and main-group guests in oxides and nitrides, a site's thermodynamic level in HSE06 moved by 0.05 eV in VASP at the same structures (root mean square), by 0.2 in a cell four times as large, and by 0.2 with 60% more starts, which moved a mean of six sites by 0.1. Most hardly moved, and a few by 1 eV or more. Those starts moved HSE06's vertical levels by 0.4 eV, and formation energies in both HSE06 and r²SCAN by 0.2, apart from two sites in Si₃N₄. Where we compared them, HSE06's gaps of such cells lay from about 1.5 eV under measured ones (SiO₂ and AlN) to about 1 over (Nb₂O₅), so whether a level near an edge is in a real film's gap isn't settled.", "check_against_measurements": "We found no measured level of an identified defect in an amorphous nitride. In HSE06, eleven vertical levels in amorphous oxides were 0.9 eV from measured absorption, photoemission and detrapping energies (root mean square), which misses our bar of 0.6, though an absorption also has the attraction that these leave out. The error in a change was 1.2 eV, against 2.1 for predicting none. HSE06's thermodynamic levels in two silicate glasses failed against redox potentials in melts: under 80% of pairs were in order, and changes were worse than predicting none. A melt compensates each charge and these cells don't, and the errors follow the defect's charge, by about 1 eV for each unit.", "definitions": "A level is the Fermi level at which two relaxed charges are equal in energy, whatever barrier lies between them. A vertical level keeps the atoms of its first charge, and has no attraction between electron and hole. Each method's edges are its own highest filled and lowest empty levels of the same cell with nothing added. They can be tail states, and they and the film's own traps can lie on the miscoordinated atoms that a fast quench leaves. U is the level at which a charge gains an electron less that at which it loses one. It is given only at sites where every carrier is on or beside the defect, and the spin on the Ru changes in both steps with no bond between anions made or broken, so its mean needn't be the difference of the mean levels. A carrier counts as spread if under about half of it lies in a sphere of 15 atoms' volume. So small a cell can't hold a shallow, hydrogen-like state. A state with no unpaired electron is spin-restricted. Each method has its own state of each charge, which is the lowest that it found, except that one with a spread carrier has to be 0.7 eV lower to count, and one with a carrier trapped elsewhere 0.5 eV. Charges that weren't tried can be lower, as the film itself can trap further carriers. A bond is any contact within 0.45 Å of the covalent radii's sum that no third atom bridges at over 80°. Formation energies have the Fermi level at the method's own valence edge, and exchange atoms with hcp Ru and fcc Al. They leave out what the glass itself gained, where undoing the defect shows a gain. If the Ru held all the change, its formal valence would be the charge plus 3. An atom's spin or share is that in its Voronoi cell.", "charges_tried": ["+3", "+2", "+1", "0", "−1"], "site": "5 of 6", "place_angstrom": [5.45, 3.51, 4.5], "bonds_of_the_Al_that_was_there_in_r2scan": "N at 1.85, N at 1.92, N at 1.92, N at 1.93 Å", "the_host_cells_atoms_by_number_of_bonds_in_r2scan": {"Al": {"3": 2, "4": 50, "5": 2}, "N": {"3": 3, "4": 48, "5": 3}}, "structure_before_relaxing_made_from_the_r2scan_host": {"lattice_angstrom": [[10.479, -0.015, 0.032], [-0.015, 10.631, 0.062], [0.032, 0.062, 10.522]], "positions_angstrom": {"Al1": [3.15, 1.69, 5.89], "Al2": [1.75, 6.84, 5.74], "Al3": [10.29, 4.78, 3.6], "Al4": [6.52, 10.63, 10.24], "Al5": [8.08, 7.09, 2.48], "Al6": [2.25, 2.77, 8.8], "Al7": [0.48, 4.71, 6.62], "Al8": [5.97, 8.87, 3.47], "Al9": [9.98, 8.97, 7.02], "Al10": [8.47, 1.55, 9.95], "Al11": [3.83, 9.45, 5.52], "Al12": [2.97, 8.74, 2.9], "Al13": [4.85, 1.46, 7.86], "Al14": [4.55, 6.6, 1.9], "Al15": [8.0, 0.51, 7.07], "Al16": [7.97, 5.59, 5.41], "Al17": [8.32, 9.63, 1.28], "Al18": [0.63, 9.84, 2.33], "Al19": [9.01, 6.24, 8.34], "Al20": [2.17, 10.35, 8.19], "Al21": [5.87, 0.84, 5.16], "Al22": [10.29, 8.22, 10.36], "Al23": [2.81, 4.69, 3.76], "Al24": [1.4, 5.69, 9.27], "Al25": [7.61, 2.98, 6.95], "Al26": [4.69, 9.55, 8.3], "Al27": [9.5, 5.53, 0.59], "Al28": [3.67, 4.59, 6.86], "Al29": [9.61, 3.19, 1.52], "Al30": [6.46, 1.45, 2.33], "Al31": [1.29, 6.65, 1.68], "Al32": [6.77, 8.62, 6.18], "Al33": [7.8, 8.93, 8.92], "Al34": [0.27, 1.67, 6.6], "Al35": [8.44, 10.18, 4.32], "Al36": [1.11, 10.14, 5.19], "Al37": [10.3, 7.6, 4.13], "Al38": [8.29, 2.49, 4.54], "Al39": [2.15, 4.25, 1.29], "Al40": [4.29, 5.2, 9.83], "Al41": [3.2, 1.28, 3.08], "Al42": [3.3, 7.14, 7.7], "Al43": [6.4, 7.1, 0.09], "Al44": [0.46, 1.57, 3.57], "Al45": [6.67, 4.56, 1.71], "Al46": [0.76, 0.87, 0.32], "Al47": [4.6, 3.0, 1.59], "Al48": [9.87, 3.48, 9.01], "Al49": [4.78, 6.69, 4.98], "Al50": [6.12, 6.61, 7.74], "Al51": [3.08, 8.1, 10.41], "Al52": [7.17, 4.3, 9.81], "Al53": [3.65, 0.27, 0.32], "N54": [0.52, 8.19, 5.66], "N55": [8.35, 9.56, 6.15], "N56": [5.46, 4.02, 0.19], "N57": [6.38, 1.46, 6.85], "N58": [1.44, 0.96, 2.08], "N59": [7.03, 8.83, 0.12], "N60": [2.55, 4.32, 9.96], "N61": [4.51, 6.86, 0.05], "N62": [4.45, 1.88, 4.63], "N63": [1.21, 5.18, 4.79], "N64": [0.7, 3.12, 7.72], "N65": [4.61, 1.12, 1.71], "N66": [10.1, 2.3, 10.51], "N67": [3.46, 7.63, 5.92], "N68": [1.12, 8.05, 2.85], "N69": [10.17, 9.85, 0.72], "N70": [7.52, 0.82, 0.94], "N71": [9.23, 7.23, 1.07], "N72": [8.23, 4.23, 0.87], "N73": [10.2, 10.42, 3.93], "N74": [2.76, 10.07, 4.18], "N75": [8.03, 3.07, 8.78], "N76": [2.99, 3.21, 2.56], "N77": [7.16, 3.85, 5.32], "N78": [7.3, 1.01, 3.95], "N79": [6.04, 3.28, 2.76], "N80": [4.96, 0.36, 9.4], "N81": [1.91, 5.82, 7.39], "N82": [6.17, 8.52, 7.93], "N83": [3.09, 8.7, 8.66], "N84": [1.46, 1.66, 5.15], "N85": [6.47, 6.35, 1.88], "N86": [8.98, 1.88, 6.21], "N87": [9.02, 6.21, 3.88], "N88": [6.53, 6.78, 5.82], "N89": [3.71, 0.08, 6.93], "N90": [3.1, 9.31, 1.16], "N91": [3.58, 2.82, 7.44], "N92": [2.9, 5.79, 2.19], "N93": [2.22, 0.99, 9.6], "N94": [9.24, 5.37, 6.74], "N95": [5.63, 9.62, 5.1], "N96": [1.43, 7.2, 10.4], "N97": [7.24, 6.08, 9.14], "N98": [9.44, 8.08, 8.59], "N99": [7.76, 8.91, 3.01], "N100": [4.2, 4.88, 5.02], "N101": [8.02, 0.14, 8.86], "N102": [0.66, 10.47, 7.12], "N103": [4.56, 7.74, 3.34], "N104": [0.38, 4.84, 1.72], "N105": [4.53, 5.74, 8.02], "N106": [10.12, 5.24, 9.42], "N107": [9.69, 2.97, 3.39], "Ru108": [5.45, 3.51, 4.5]}}, "gap_in_hse06_ev": 3.39, "gap_in_r2scan_ev": 2.66, "levels": [{"charges": "+3/+2", "above_valence_edge_in_hse06_ev": 0.25, "below_conduction_edge_in_hse06_ev": 3.14, "above_valence_edge_in_r2scan_ev": -0.78}, {"charges": "+2/+1", "above_valence_edge_in_hse06_ev": 0.49, "below_conduction_edge_in_hse06_ev": 2.9, "above_valence_edge_in_r2scan_ev": 0.17}, {"charges": "+1/0", "above_valence_edge_in_hse06_ev": 1.53, "below_conduction_edge_in_hse06_ev": 1.86, "above_valence_edge_in_r2scan_ev": 1.03}, {"charges": "0/−1", "above_valence_edge_in_hse06_ev": 2.54, "below_conduction_edge_in_hse06_ev": 0.85, "above_valence_edge_in_r2scan_ev": 2.1}], "vertical_levels": [{"from_charge": "+3", "to_charge": "+2", "above_valence_edge_in_hse06_ev": 1.45, "below_conduction_edge_in_hse06_ev": 1.94}, {"from_charge": "+2", "to_charge": "+1", "above_valence_edge_in_hse06_ev": 1.11, "below_conduction_edge_in_hse06_ev": 2.28}, {"from_charge": "+1", "to_charge": "+2", "above_valence_edge_in_hse06_ev": -0.11, "below_conduction_edge_in_hse06_ev": 3.49, "notes_on_hse06": ["Here it lies within the valence band."]}, {"from_charge": "+1", "to_charge": "0", "above_valence_edge_in_hse06_ev": 2.44, "below_conduction_edge_in_hse06_ev": 0.95}, {"from_charge": "0", "to_charge": "+1", "above_valence_edge_in_hse06_ev": 0.67, "below_conduction_edge_in_hse06_ev": 2.72}, {"from_charge": "0", "to_charge": "−1", "above_valence_edge_in_hse06_ev": 3.12, "below_conduction_edge_in_hse06_ev": 0.27}, {"from_charge": "−1", "to_charge": "0", "above_valence_edge_in_hse06_ev": 1.94, "below_conduction_edge_in_hse06_ev": 1.45}], "u_by_charge_in_hse06_ev": {"+1": 1.04, "0": 1.01}, "states_in_hse06": [{"charge": "+3", "unpaired_electrons": 2, "carriers": "on or beside the defect", "lowest_of_the_charges_tried_at_fermi_levels": "below 0.25 eV", "formation_energy_in_r2scan_ev": 5.46, "correction_included_in_hse06_ev": 1.87, "bonds_of_the_added_Ru": "N at 1.91, N at 1.95, N at 1.96, N at 2.04 Å", "new_bonds_between_anions": ["N62–N76 at 1.42 Å"], "atoms_with_most_spin": [{"atom": "Ru108", "spin": 1.46}, {"atom": "N100", "spin": 0.13, "from_the_added_atom_angstrom": 2.0, "bonds": "Al at 1.86, Al at 1.86, Al at 1.87, Ru at 2.04 Å"}, {"atom": "N79", "spin": 0.11, "from_the_added_atom_angstrom": 2.0, "bonds": "Al at 1.79, Al at 1.88, Al at 1.91, Ru at 1.95 Å"}], "other_minima": [{"uncorrected_energy_over_this_in_hse06_ev": 0.46, "unpaired_electrons": 2}, {"uncorrected_energy_over_this_in_hse06_ev": 0.76, "unpaired_electrons": 0}], "unpaired_electrons_tried_in_either_method": [0, 2], "starts": {"HSE06": 3, "r²SCAN": 17}, "largest_force_ev_per_angstrom": 0.027, "relaxed_positions_of_atoms_that_moved_over_0.15_angstrom": {"Al1": [3.03, 1.7, 6.04], "Al8": [5.97, 8.67, 3.46], "Al14": [4.64, 6.29, 2.0], "Al18": [0.79, 9.83, 2.27], "Al23": [2.87, 4.41, 4.07], "Al28": [3.62, 4.62, 7.07], "Al31": [0.68, 6.85, 1.59], "Al37": [10.31, 7.81, 4.16], "Al39": [2.06, 4.48, 1.14], "Al41": [3.1, 0.93, 2.86], "Al47": [4.59, 3.17, 1.77], "N58": [1.41, 1.12, 2.07], "N61": [4.43, 6.85, 0.25], "N62": [4.4, 2.05, 4.77], "N65": [4.54, 1.26, 1.66], "N71": [9.38, 7.19, 1.09], "N73": [10.25, 10.28, 3.88], "N76": [3.59, 2.65, 3.76], "N77": [7.28, 3.94, 5.27], "N79": [6.22, 3.19, 2.76], "N90": [2.99, 9.45, 1.25], "N92": [3.45, 4.76, 2.26], "N100": [4.16, 4.92, 5.32], "N103": [4.5, 7.55, 3.36]}}, {"charge": "+2", "unpaired_electrons": 1, "carriers": "on or beside the defect", "lowest_of_the_charges_tried_at_fermi_levels": "above 0.25 eV and below 0.49 eV", "formation_energy_in_r2scan_ev": 4.68, "correction_included_in_hse06_ev": 1.1, "bonds_of_the_added_Ru": "N at 1.87, N at 1.89, N at 1.90, N at 1.94 Å", "atoms_with_most_spin": [{"atom": "Ru108", "spin": 0.66}, {"atom": "N62", "spin": 0.1, "from_the_added_atom_angstrom": 1.9, "bonds": "Al at 1.89, Ru at 1.89, Al at 1.89, Al at 2.25 Å"}], "other_minima": [{"uncorrected_energy_over_this_in_hse06_ev": 0.4, "unpaired_electrons": 3}, {"uncorrected_energy_over_this_in_hse06_ev": 0.83, "unpaired_electrons": 1}, {"uncorrected_energy_over_this_in_hse06_ev": 1.17, "unpaired_electrons": 3}], "unpaired_electrons_tried_in_either_method": [1, 3], "starts": {"HSE06": 4, "r²SCAN": 22}, "largest_force_ev_per_angstrom": 0.008}, {"charge": "+1", "unpaired_electrons": 0, "carriers": "on or beside the defect", "lowest_of_the_charges_tried_at_fermi_levels": "above 0.49 eV and below 1.53 eV", "formation_energy_in_r2scan_ev": 4.85, "correction_included_in_hse06_ev": 0.36, "bonds_of_the_added_Ru": "N at 1.91, N at 1.91, N at 1.97, N at 2.02 Å", "other_minima": [{"uncorrected_energy_over_this_in_hse06_ev": 0.1, "unpaired_electrons": 2}, {"uncorrected_energy_over_this_in_hse06_ev": 0.47, "unpaired_electrons": 4}], "unpaired_electrons_tried_in_either_method": [0, 2, 4], "starts": {"HSE06": 3, "r²SCAN": 12}, "largest_force_ev_per_angstrom": 0.029}, {"charge": "0", "unpaired_electrons": 3, "carriers": "on or beside the defect", "lowest_of_the_charges_tried_at_fermi_levels": "above 1.53 eV and below 2.54 eV", "formation_energy_in_r2scan_ev": 5.89, "bonds_of_the_added_Ru": "N at 1.95, N at 2.05, N at 2.07, N at 2.09 Å", "atoms_with_most_spin": [{"atom": "Ru108", "spin": 2.24}, {"atom": "N62", "spin": 0.14, "from_the_added_atom_angstrom": 2.1, "bonds": "Al at 1.83, Al at 1.86, Al at 1.98, Ru at 2.09 Å"}, {"atom": "N100", "spin": 0.13, "from_the_added_atom_angstrom": 2.1, "bonds": "Al at 1.87, Al at 1.89, Al at 1.89, Ru at 2.07 Å"}, {"atom": "N77", "spin": 0.13, "from_the_added_atom_angstrom": 2.1, "bonds": "Al at 1.88, Al at 1.92, Al at 1.93, Ru at 2.05 Å"}], "other_minima": [{"uncorrected_energy_over_this_in_hse06_ev": 0.02, "unpaired_electrons": 1}, {"uncorrected_energy_over_this_in_hse06_ev": 0.97, "unpaired_electrons": 5}], "unpaired_electrons_tried_in_either_method": [1, 3, 5], "starts": {"HSE06": 3, "r²SCAN": 18}, "largest_force_ev_per_angstrom": 0.013, "relaxed_positions_of_atoms_that_moved_over_0.15_angstrom": {"N77": [7.3, 3.93, 5.26], "N79": [6.18, 3.14, 2.7], "N100": [4.06, 4.95, 5.17]}}, {"charge": "−1", "unpaired_electrons": 2, "carriers": "on or beside the defect", "lowest_of_the_charges_tried_at_fermi_levels": "above 2.54 eV", "formation_energy_in_r2scan_ev": 7.98, "correction_included_in_hse06_ev": 0.02, "bonds_of_the_added_Ru": "N at 2.01, N at 2.06, N at 2.13, N at 2.21 Å", "atoms_with_most_spin": [{"atom": "Ru108", "spin": 1.54}], "other_minima": [{"uncorrected_energy_over_this_in_hse06_ev": 0.26, "unpaired_electrons": 0}, {"uncorrected_energy_over_this_in_hse06_ev": 0.36, "unpaired_electrons": 4}], "unpaired_electrons_tried_in_either_method": [0, 2, 4], "starts": {"HSE06": 3, "r²SCAN": 14}, "largest_force_ev_per_angstrom": 0.013, "relaxed_positions_of_atoms_that_moved_over_0.15_angstrom": {"N62": [4.32, 1.79, 4.53], "N77": [7.33, 3.94, 5.28], "N79": [6.24, 3.12, 2.67], "N100": [3.97, 5.0, 5.19], "Ru108": [5.46, 3.68, 4.44]}}]}